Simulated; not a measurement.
{"formula": "MgAl2O4", "space_group": "Fd-3m", "property": "the elastic constants, and the bulk, shear and Young's moduli", "method": {"name": "small strains, starting from the crystal as relaxed in PBE", "program": "our DFT code", "run_in": "PBE", "as_run": ["Our DFT code strained the relaxed crystal, in PBE."], "in_general": "The cell is strained slightly along each independent direction, its atoms are relaxed, and the elastic constants are read from the stresses, in the ground state's own method and magnetic order. The moduli are Hill's means for a dense polycrystal at 0 K. They say how a perfect crystal gives at first, and nothing of when it yields or breaks. Our DFT code, VASP or ABINIT gives the forces and stresses, and our own scripts fit the constants to them. Outside our DFT code they also relax the atoms, and they correct VASP's stress for its cutoff."}, "notes": ["Our DFT code strained the relaxed crystal, in PBE."], "values": {"bulk_modulus_in_GPa": 181, "shear_modulus_in_GPa": 97, "Young's_modulus_in_GPa": 247}, "structure": {"origin_choice": 2, "cell": {"a": 8.169}, "sites": [["Mg", "8a", 0.125, 0.125, 0.125], ["Al", "16d", 0.5, 0.5, 0.5], ["O", "32e", 0.2635, 0.2635, 0.2635]], "relaxed_in": "PBE", "starting_structure": "a measured one from the Crystallography Open Database"}, "notes_on_the_results": {"notes": ["Elastic constants in GPa (atoms relaxed under strains of about 1%): C₁₁ = 255, C₁₂ = 144, C₄₄ = 141.", "A polycrystal, by Hill's mean: bulk modulus 181 GPa, shear modulus 97.2 GPa, Young's modulus 247 GPa, Poisson's ratio 0.27."]}, "run_times": {"this_calculation": ["Our DFT code, PBE relaxation in a fixed cell for the elastic constants, 2 runs (14 atoms, 5×5×5 k-mesh): 11 s (4 steps) and 13 s (5 steps) on 4 vCPUs (Intel Xeon)."]}}